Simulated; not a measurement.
{"formula": "NaSrFe4As4", "space_group": "Cmmm", "property": "Bader charges", "method": {"name": "r²SCAN, with Bader's analysis of the density", "program": "our DFT code", "known_error": "In our tests on over 100 crystals, our DFT code's and VASP's mean charges of an element differed by 0.01 e in the median, and by about 0.3 e at most, in perchlorates, where our DFT code's match a calculation with all the electrons."}, "notes": ["Sites are numbered by element in the order of the structure's list, and are given only where an element's atoms differ by 0.05 e or more.", "A Bader charge is not an oxidation state: in a salt it's usually smaller, and in an alloy it also counts how the atoms share the space.", "Our own script averages the atoms' charges, and gives any maximum of the density on a bond between two like atoms of a non-metal or metalloid to those atoms.", "Electrons between the atoms, as in an electride, count as an atom's unless the density has a maximum there.", "The remaining notes are on the crystal's structure and ground state.", "r²SCAN puts the magnetic metals Cr, Fe and Co too low in energy beside many of their compounds, so one that has been made can seem unstable, most of all where that element is among its competing phases.", "In square sheets of Fe in tetrahedra, r²SCAN gives moments that are too large, and often a gap. Real crystals with such sheets are mostly metals, with smaller moments or, as in FeSe and LiFeAs, no magnetic order.", "r²SCAN can give a metal moments that are too large, or that the real one lacks, and can choose the wrong order."], "structure": {"cell": {"a": 5.646, "b": 13.01, "c": 5.346}, "sites": [["Na", "2a", 0, 0, 0], ["Sr", "2c", 0.5, 0, 0.5], ["Fe", "8m", 0.25, 0.25, 0.2627], ["As", "4i", 0, 0.3575, 0], ["As", "4j", 0, 0.1339, 0.5]], "relaxed_in": "r²SCAN", "starting_structure": "a calculated one, made by putting other elements into a structure from the Materials Project or the Crystallography Open Database and relaxing it with the learned potential PET-OMat"}, "values": {"mean_charges_e": {"Na": 0.86, "Sr": 1.47, "Fe": 0.51, "As": -1.1}, "charges_of_unlike_sites_e": {"As1": -1.12, "As2": -1.07}, "mean_basin_volumes_Å3": {"Na": 10.2, "Sr": 19.5, "Fe": 13.0, "As": 28.6}}, "ground_state": {"method": "r²SCAN", "program": "our DFT code", "energy_above_hull_meV_per_atom": 1, "magnetic_order": "antiferromagnetic"}, "run_times": {"this_property": ["Our DFT code, r²SCAN single point with Bader charges (20 atoms, 240 k-points, spin-polarised): 35 s on 16 vCPUs (AMD EPYC)."]}}